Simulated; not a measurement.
{"formula": "Y2Pd3Ga4", "space_group": "Cmce", "property": "relaxed structure and formation energy", "method": {"name": "r²SCAN", "program": "dft", "known_error": "On alloys and other crystals with few anions or none in our tests, it missed measured formation enthalpies by 0.05 eV per atom and volumes by 1.5% on average. Its competing phases and elements may have used any of our builds. Put on one zero, their energies agreed within 0.13 meV per atom in nine of ten, but about one magnetic run in fifty ended in another state."}, "notes": ["A learned potential took the relaxation's first steps, and DFT finished it. No distortion of lower symmetry was looked for, except any that an order of spins or orbitals brings, so the crystal may be unstable against one.", "The hull is built from a list of measured and predicted phases of these elements, in the same method. Most of those were relaxed by a learned potential and then loosely by DFT, which in a few left the potential's cell as it was.", "In our tests the cohesive energies of 22 transition metals missed by 0.4 eV per atom on average, and a compound carries its elements' errors in proportion.", "The states at the Fermi level are averaged over about 0.1 eV.", "A label such as Pd1 counts that element's sites, in the structure's order.", "The formation energy is relative to hcp Y (ferromagnetic in r²SCAN, unlike the real metal; the moments lower that metal by about 40 meV per Y atom), fcc Pd (ferromagnetic in r²SCAN, unlike the real metal; the moments lower that metal by about 10 meV per Pd atom) and α-Ga.", "Our list of phases has no other structure of this formula, so none was compared."], "values": {"formation_energy_eV_per_atom": -0.804, "energy_above_hull_meV_per_atom": 51, "cohesive_energy_eV_per_atom": 4.35, "band_gap_eV": 0.0, "states_at_fermi_level_per_eV_per_atom": 0.48, "unenhanced_sommerfeld_coefficient_mJ_per_K2_per_mol_of_atoms": 1.12, "density_g_per_cm3": 7.95, "volume_Å3_per_atom": 18.01, "magnetic_order": "none", "dimensions_of_bonding": 3, "is_polar": false, "nearest_neighbours_Å": {"Pd–Ga": 2.54, "Y–Pd": 3.03}, "neighbours": {"Y": "7 Pd at 3.03 to 3.49 Å, 8 Ga at 3.03 to 3.30 Å and 3 Y (1 at 3.59 and 2 at 3.73 Å)", "Pd1": "6 Ga (4 at 2.54 and 2 at 2.68 Å) and 6 Y (4 at 3.37 and 2 at 3.49 Å) [icosahedron]", "Pd2": "5 Ga (1 at 2.57, 2 at 2.61 and 2 at 2.63 Å), 2 Pd at 2.86 Å and 4 Y (2 at 3.03 and 2 at 3.46 Å)", "Ga1": "3 Pd (2 at 2.54 and 1 at 2.57 Å), 4 Ga (2 at 2.86 and 2 at 3.04 Å) and 4 Y (2 at 3.03 and 2 at 3.18 Å)", "Ga2": "5 Pd (2 at 2.61, 2 at 2.63 and 1 at 2.68 Å), 2 Ga at 3.04 Å and 4 Y (2 at 3.08, 1 at 3.10 and 1 at 3.30 Å)"}, "lowest_mixture_of_other_formulas": [{"formula": "YPdGa2", "space_group": "Cmcm", "share_of_atoms": 0.667, "formation_energy_eV_per_atom": -0.857, "structure_is_from": "the Materials Project"}, {"formula": "YPd3Ga2", "space_group": "P6_3/mmc", "share_of_atoms": 0.333, "formation_energy_eV_per_atom": -0.853, "structure_is_from": "Alexandria"}], "energy_above_that_mixture_meV_per_atom": 51}, "structure": {"cell": {"a": 5.717, "b": 15.063, "c": 7.528}, "sites": [["Y", "8f", 0, 0.11, 0.4088], ["Pd", "4a", 0, 0, 0], ["Pd", "8e", 0.25, 0.2685, 0.25], ["Ga", "8e", 0.25, 0.439, 0.25], ["Ga", "8f", 0, 0.178, 0.0196]], "relaxed_in": "r²SCAN", "before_relaxation": {"source": "a calculated one from the Alexandria database", "space_group": "Cmce", "cell": {"a": 5.758, "b": 15.176, "c": 7.591}, "sites": [["Y", "8f", 0, 0.1102, 0.4088], ["Pd", "4a", 0, 0, 0], ["Pd", "8e", 0.25, 0.2693, 0.25], ["Ga", "8e", 0.25, 0.4401, 0.25], ["Ga", "8f", 0, 0.178, 0.0213]]}}, "notes_on_the_results": {"notes": ["The relaxed crystal is itself among the listed phases, one from Alexandria.", "No lower state came from starting with parallel or opposed spins."]}, "run_times": {"relaxation_and_ground_state": ["The learned potential PET-MAD, first guess at the structure, which DFT may not use (18 atoms): 12 s on 4 vCPUs (Intel Xeon).", "r²SCAN single point, 2 runs (18 atoms): 31 s (96 k-points, light settings) and 67 s (36 k-points, spin-polarised) on 4 vCPUs (Intel Xeon).", "r²SCAN single point, 9 runs: from 14 s (18 atoms, 96 k-points, spin-polarised, light settings) to 72 s (36 atoms, 48 k-points, spin-polarised, light settings) on 16 vCPUs, summing to 3.8 min.", "r²SCAN relaxation, 2 runs (18 atoms): 25 s (120 k-points, 6 steps) and 36 s (320 k-points, 3 steps) on 16 vCPUs (Intel Xeon).", "r²SCAN single point with band energies (18 atoms, 160 k-points, bands at 152 k-points): 31 s on 16 vCPUs (Intel Xeon).", "Together these used 93 vCPU-minutes."]}}